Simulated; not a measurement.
{"formula": "Rb3Ca2PuO6", "space_group": "C2/m", "property": "magnetic ground state among collinear orders", "method": {"name": "r²SCAN", "program": "dft", "known_error": "On compounds of Ce, Yb and the actinides in our tests, it told rightly whether a magnet has a net moment or is an antiferromagnet in 29 of 41, and gave moments to 30 of 43 that have no magnetic order."}, "notes": ["The moments are spins alone, and a site's is that within a sphere whose radius is about 0.4 of its atom's shortest bond.", "The values with spin–orbit coupling rest on a further run, with no atom moved and the spins started along c. All the others leave it out. A small change in an actinide's spin doesn't show that the coupling matters little.", "A partly filled 5f shell has several states in r²SCAN, and a calculation can end in one that is up to 0.1 eV per atom above the lowest, with another gap and another ranking of the magnetic orders.", "The moments on plutonium are the spins alone, without the orbital moment, which opposes the spin and is usually as large or larger. The real moments on plutonium, and their order, may be quite different, or they may vanish.", "The fillings of the 5f orbitals in these states weren't compared, so some of the difference between them may not be a coupling of the spins.", "r²SCAN puts the filled 5f levels of plutonium too high and the empty ones too low, so the real gap may be much wider than r²SCAN's, as it was by 1.5 to 2 eV in our tests of three dioxides."], "caution": "Some of these results are doubtful; see the notes after them.", "values": {"magnetic_order": "antiferromagnetic", "kind_of_order_is_decided_in_this_method": true, "net_moment_μB_per_formula_unit": 0.0, "site_moments_μB": {"Pu": [2.78, -2.78]}, "with_spin_orbit": {"sizes_of_spin_moments_μB": {"Pu": 2.59}}, "without_it_on_the_same_k_points": {"sizes_of_spin_moments_μB": {"Pu": 2.78}}, "list_of_orders": [{"order": "the ground state's order (spins opposed in 2/3 of the Pu–Pu pairs at 6.05 Å and all at 6.77 Å)", "energy_meV_per_magnetic_atom": -88}, {"order": "parallel spins", "energy_meV_per_magnetic_atom": 0}, {"order": "spins opposed in none of the Pu–Pu pairs at 6.05 Å and all at 6.77 Å", "energy_meV_per_magnetic_atom": 0.1}, {"order": "spins opposed in 2/3 of the Pu–Pu pairs at 6.05 Å and none at 6.77 Å", "energy_meV_per_magnetic_atom": 0.1}]}, "structure": {"cell": {"a": 6.054, "b": 10.478, "c": 6.771, "beta": 107.26}, "sites": [["Rb", "2a", 0, 0, 0], ["Rb", "4g", 0, 0.3275, 0], ["Ca", "4h", 0, 0.1664, 0.5], ["Pu", "2d", 0, 0.5, 0.5], ["O", "4i", 0.2565, 0, 0.6805], ["O", "8j", 0.2115, 0.3481, 0.6778]], "relaxed_in": "r²SCAN", "starting_structure": "a calculated one from the Alexandria database"}, "ground_state": {"method": "r²SCAN", "program": "dft", "energy_above_hull_meV_per_atom": 0}, "notes_on_the_results": {"notes": ["By their coarse meshes of k-points, the list's energies can be several meV off.", "Spins are opposed in 2/3 of the Pu–Pu pairs at 6.05 Å and in all at 6.77 Å. The spins form alternating (1 1 −1) layers, 4.6 Å apart. With its spins parallel, the net moment is 3.00 μB per formula unit, which counts the spin outside the spheres too.", "This is the lowest state found from seven collinear starts. The list's distances and energies, per Pu, are from rougher runs with fewer k-points, on the structure relaxed from parallel spins. With the two compared states relaxed and with the full k-points, this state lies 89 meV per Pu below parallel spins. The list leaves out further states, from +0.1 up."]}}